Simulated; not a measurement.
{"formula": "LuCuAl", "space_group": "P-62m", "property": "electric field gradients and quadrupole couplings", "method": {"name": "r²SCAN", "program": "dft", "known_error": "In our tests on 74 crystals, 83 quadrupole couplings of various elements lay typically 10% from the measured ones, and within 25% four times in five, though small ones can be far off."}, "notes": ["The gradients are for atoms at rest. Vzz is the tensor's principal value of largest size. A coupling is the size of eQVzz/h, for the isotope's tabulated quadrupole moment Q (Stone, IAEA, INDC(NDS)-0833, 2021). A site's number counts its element's sites in the structure's order.", "Spin–orbit coupling is left out, which can move the gradients at and beside Lu. In our tests it moved some heavy elements' by next to nothing, and Bi's in Bi₂Se₃ by over half."], "caution": "Some of these results are doubtful; see the notes after them.", "structure": {"cell": {"a": 6.876, "c": 3.927}, "sites": [["Lu", "3f", 0.4149, 0, 0], ["Cu", "1a", 0, 0, 0], ["Cu", "2d", "1/3", "2/3", 0.5], ["Al", "3g", 0.762, 0, 0.5]], "relaxed_in": "r²SCAN", "starting_structure": "a calculated one from the Open Quantum Materials Database"}, "values": {"sites": {"Lu": {"Vzz_1e21_V_per_m2": -7.35, "asymmetry": 0.54, "isotope": "175Lu", "quadrupole_coupling_size_MHz": 620, "highest_NQR_line_MHz": 129}, "Cu1": {"Vzz_1e21_V_per_m2": -1.79, "asymmetry": 0.0, "Vzz_axis": "along c", "isotope": "63Cu", "quadrupole_coupling_size_MHz": 9.53, "highest_NQR_line_MHz": 4.77}, "Cu2": {"Vzz_1e21_V_per_m2": 2.51, "asymmetry": 0.0, "Vzz_axis": "along c", "isotope": "63Cu", "quadrupole_coupling_size_MHz": 13.4, "highest_NQR_line_MHz": 6.68}, "Al": {"Vzz_1e21_V_per_m2": 0.53, "asymmetry": 0.06, "isotope": "27Al", "quadrupole_coupling_size_MHz": 1.89, "highest_NQR_line_MHz": 0.567}}}, "ground_state": {"method": "r²SCAN", "program": "dft", "energy_above_hull_meV_per_atom": 0, "magnetic_order": "none"}, "notes_on_the_results": {"notes": ["By Löwdin's projections, Cu1's d orbitals hold 9.66 electrons, and dxy + dx²−y² − (dxz + dyz)/2 − dz² is +0.02, with z along the axis of Vzz; Cu2's d orbitals hold 9.66 electrons, and dxy + dx²−y² − (dxz + dyz)/2 − dz² is +0.01, with z along the axis of Vzz. These counts move charge from anions to cations, so they compare only between sites with like neighbours, and to about 0.03 electron. A positive imbalance makes Vzz more positive, but uneven p orbitals, which aren't counted, often outweigh it.", "At Lu and Al, a coarser mesh of k-points may change the gradient by up to a quarter, or by 0.04 × 10²¹ V/m² where it is small."]}, "run_times": {"this_property": ["r²SCAN single point with electric field gradients (9 atoms, 3,024 k-points): 28 s on 16 vCPUs (AMD EPYC).", "r²SCAN single point with electric field gradients (9 atoms, 1,600 k-points): 62 s on 4 vCPUs (AMD EPYC).", "r²SCAN single point (9 atoms, 832 k-points): 50 s on 4 vCPUs (AMD EPYC).", "Together these used 15 vCPU-minutes."]}}